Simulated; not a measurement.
{"material": "amorphous SiO₂/largely crystalline HfO₂ with an oxide layer of 50% Al and 50% Y", "family": "dipole layers between amorphous silica and largely crystalline hafnia", "design": {"dopant": "Y", "codopant": "Al", "share": 50}, "added_cations_1e14_per_cm2": {"Al": 3.63, "Y": 3.63}, "method": "Learned potentials made this structure. NEP89 quenched the two films, and PET-MAD relaxed them, and then, with every mass set to 25 u, melted the middle of the stack at 5000 K, held it at 3200 K for 4.5 ps, cooled it to 1400 K in 9 ps and then to 100 K, and relaxed it. r²SCAN at 500 eV (PAW, Γ point, dipole correction) then relaxed it for up to 12 steps, towards 0.12 eV/Å. Atoms tagged 0 stayed where the potentials put them, and those tagged 2 moved as one body. The undoped stacks' and crystalline oxides' values were calculated beforehand in the DFT code, with the same PAW files. A threshold shift is the vacuum step of a blank, which is the same stack with a layer of HfO₂, less this stack's.", "check_against_measurements": "This method missed its check: for six elements, differences between mean shifts were 0.32 V off, where 0.25 was allowed and predicting no change gives 0.44. That supports a large change's direction, and not its size. The other quantities are unchecked. Measured with Al alone, in other stacks: +40 mV for each 10¹⁴/cm² (Suarez-Segovia et al., IEEE Electron Device Letters), and +0.12 V for 0.56 nm of its oxide (Zheng et al., IEEE Transactions on Electron Devices, 2022). Measured with Y alone, in other stacks: −0.14 V for 0.1 nm of its oxide, and −0.22 V for 0.7 nm (Zheng et al., IEEE Transactions on Electron Devices, 2022).", "limits": "There is no silicon channel, gate metal or fixed charge, and the layer was put at the interface by hand. The potentials have no explicit long-range electrostatics. PET-MAD's energies favour large dipoles more than r²SCAN's do, so it probably exaggerates differences between layers. The slab's free faces can set its gap. The melt's height is fixed by an assumed volume for each oxide, which the added thickness mostly repeats.", "note": "This is one small glass. Its step scatters from glass to glass by 0.6 to 1.2 V, depending on the layer, so only the mean of many is a prediction. A state's shares are as the DFT code divides it among the atoms, and another division would give other shares.", "zero_of_the_shifts": "The blank only adds HfO₂ to HfO₂, which should shift nothing, yet its vacuum step lies 0.26 ± 0.05 V from that of the stack with no layer, for an unknown cause. So the zero of these shifts is unsure by about that much, and those from the blank were mostly more negative than the measured ones. This layer's mean shift is negative from the blank and positive from the stack with no layer, so the calculation doesn't show which way it moves a threshold.", "threshold_shift_of_all_cells_V": {"mean": -0.181, "standard_error": 0.07, "cells": 128, "mean_from_the_stack_with_no_layer": 0.084}, "r2SCAN": {"vacuum_step_hafnia_less_silica_eV": -0.703, "slab_gap_eV": 4.579, "highest_filled_state_shares": {"O": 0.95, "Si": 0.0, "Hf": 0.04, "Y": 0.0, "Al": 0.0}, "lowest_empty_state_shares": {"O": 0.41, "Si": 0.0, "Hf": 0.59, "Y": 0.0, "Al": 0.0}, "threshold_shift_V": -0.916, "largest_force_left_eV_per_angstrom": 0.079, "dopants": {"Al": {"effective_coordination_number": 4.09, "oxygen_bond_angstrom": 1.772, "share_of_its_oxygens_on_Si": 0.67, "share_of_its_oxygens_on_Hf": 0.27}, "Y": {"effective_coordination_number": 5.06, "oxygen_bond_angstrom": 2.268, "share_of_its_oxygens_on_Si": 0.33, "share_of_its_oxygens_on_Hf": 0.56}}, "Si_O_Si_bridges": 42, "oxygens_on_one_Si": 12, "O_O_bonds": 0}, "structure_from_the_learned_potentials": {"cell_angstrom": [10.5, 10.5, 29.0], "elements": "O O O O O O Si Si O Si Si O Si Si O O O Si O O O O O Si O Si O O O O O O Si O O Si Si Si O Si O O O O Si O O O Si O O Si Si Si O Si O O O Si O Si O O O Si O O O Si O O O Hf O Hf O O Hf O O O O O Hf Hf O O O O O O Hf O Hf O O O O Hf O O O O O O Hf Hf Hf Hf O O Hf O O O Hf Hf O O O Hf O O O Hf Hf Hf O Hf O O O Hf Hf O O Hf O O O O O Hf Y O O O Al O Y Y O Al O O O Y O O Al O O Al", "tags": "01001011010111000000111110000110010111011001010100001110001000111111111121122112221212221211211211112221111212112222212221212222212112111211211111111111111111111111", "positions_angstrom": [[6.141, 8.973, 7.564], [2.667, 4.6, 13.111], [9.391, 1.949, 9.324], [10.166, 5.298, 6.518], [0.81, 7.684, 10.109], [6.963, 2.756, 8.676], [8.369, 3.212, 9.444], [3.585, 8.74, 15.106], [1.742, 6.793, 5.746], [4.888, 8.94, 10.651], [8.683, 5.002, 7.124], [8.646, 0.309, 11.374], [9.594, 3.93, 14.105], [5.032, 2.167, 12.701], [5.403, 3.307, 6.718], [3.148, 7.397, 7.922], [1.824, 9.548, 8.247], [3.17, 6.574, 6.518], [3.683, 3.306, 8.696], [4.172, 9.455, 9.313], [6.211, 9.62, 11.271], [9.971, 10.326, 16.167], [8.993, 6.475, 11.156], [3.407, 2.757, 10.242], [5.291, 7.439, 10.328], [0.199, 6.823, 6.268], [8.494, 9.266, 6.84], [4.538, 7.1, 5.789], [6.724, 8.22, 5.268], [3.017, 1.146, 10.335], [2.034, 3.333, 10.91], [7.877, 6.436, 6.902], [0.592, 8.653, 8.834], [0.301, 3.481, 13.076], [10.077, 9.801, 9.317], [9.027, 0.413, 9.791], [0.059, 6.884, 11.326], [3.731, 5.712, 12.526], [7.638, 0.006, 9.078], [8.156, 5.136, 11.633], [3.632, 9.361, 11.667], [3.407, 5.007, 6.769], [8.854, 4.558, 8.697], [0.774, 5.465, 11.459], [5.357, 8.448, 6.207], [4.084, 5.292, 10.969], [4.016, 9.436, 6.549], [3.723, 1.192, 12.888], [8.147, 7.855, 6.058], [7.968, 3.675, 6.438], [6.979, 1.038, 6.731], [7.304, 10.127, 7.551], [2.897, 0.382, 11.765], [5.38, 5.839, 10.183], [6.438, 1.358, 12.518], [4.506, 4.257, 7.685], [0.11, 7.644, 7.67], [5.345, 5.358, 8.598], [6.685, 5.416, 11.03], [3.329, 9.028, 7.997], [9.567, 7.525, 5.29], [6.842, 2.643, 7.066], [8.894, 2.636, 14.716], [7.718, 9.795, 13.562], [3.366, 9.668, 16.36], [7.239, 0.016, 12.163], [4.721, 2.857, 11.234], [4.845, 9.165, 14.21], [8.434, 3.651, 10.994], [1.426, 4.174, 12.147], [0.321, 7.897, 12.566], [1.497, 10.268, 12.297], [10.262, 3.616, 23.73], [3.295, 9.321, 18.295], [1.503, 7.978, 17.708], [10.261, 10.306, 22.204], [5.011, 9.188, 21.917], [8.546, 5.325, 17.956], [5.018, 6.654, 19.57], [5.01, 6.466, 21.718], [5.012, 3.936, 21.908], [6.759, 3.617, 23.727], [3.087, 5.315, 19.982], [8.511, 9.191, 21.912], [5.058, 1.341, 19.684], [6.761, 5.055, 22.198], [10.263, 6.422, 23.67], [10.259, 1.173, 23.681], [8.688, 2.765, 17.943], [1.51, 9.186, 21.913], [10.239, 7.887, 19.602], [5.056, 7.993, 18.012], [1.51, 7.714, 23.301], [8.443, 0.095, 18.198], [3.087, 4.111, 18.169], [8.512, 3.941, 21.915], [8.401, 7.979, 17.769], [1.513, 10.492, 18.201], [6.234, 2.664, 16.798], [6.704, 9.282, 18.256], [5.019, 1.215, 21.72], [8.511, 6.469, 21.715], [3.258, 8.862, 23.732], [1.38, 5.397, 17.874], [3.216, 7.819, 19.74], [3.242, 0.097, 20.094], [6.829, 4.078, 18.166], [1.511, 2.467, 23.306], [8.488, 6.759, 19.555], [5.01, 7.715, 23.304], [10.265, 5.334, 20.014], [5.223, 3.026, 14.014], [10.263, 5.053, 22.198], [3.262, 6.42, 23.673], [1.515, 6.463, 21.715], [10.259, 8.864, 23.728], [3.261, 10.3, 22.203], [10.257, 9.412, 18.04], [6.76, 6.423, 23.672], [6.761, 8.864, 23.73], [8.512, 1.221, 21.72], [1.514, 1.412, 19.589], [1.513, 3.934, 21.911], [10.154, 7.649, 15.447], [3.262, 3.614, 23.728], [3.262, 5.052, 22.198], [8.51, 7.719, 23.3], [5.012, 2.469, 23.302], [3.264, 1.172, 23.673], [8.525, 1.446, 19.665], [1.507, 1.214, 21.723], [6.787, 7.838, 19.808], [5.011, 5.004, 18.355], [6.761, 10.306, 22.205], [10.26, 3.979, 18.48], [10.243, 0.101, 19.982], [6.889, 5.311, 20.011], [8.511, 2.468, 23.307], [6.797, 0.057, 20.095], [10.24, 2.628, 19.972], [6.765, 1.174, 23.68], [6.68, 2.6, 19.57], [3.476, 2.538, 19.377], [1.481, 6.764, 19.518], [1.454, 6.558, 15.857], [5.017, 5.801, 13.454], [6.786, 7.475, 14.996], [6.845, 9.97, 16.248], [6.503, 9.176, 14.751], [1.372, 2.849, 18.074], [8.132, 1.311, 16.227], [8.43, 6.428, 15.952], [2.096, 8.688, 14.36], [2.07, 8.52, 12.54], [2.92, 7.06, 12.404], [6.252, 5.112, 15.938], [10.137, 4.945, 15.3], [10.322, 9.423, 14.277], [8.509, 4.912, 13.227], [3.779, 7.126, 15.535], [5.248, 3.6, 15.638], [5.024, 0.043, 18.232], [3.653, 3.96, 16.309], [5.382, 6.399, 15.03]]}, "structure_after_r2SCAN": {"cell_angstrom": [10.5, 10.5, 29.0], "elements": "O O O O O O Si Si O Si Si O Si Si O O O Si O O O O O Si O Si O O O O O O Si O O Si Si Si O Si O O O O Si O O O Si O O Si Si Si O Si O O O Si O Si O O O Si O O O Si O O O Hf O Hf O O Hf O O O O O Hf Hf O O O O O O Hf O Hf O O O O Hf O O O O O O Hf Hf Hf Hf O O Hf O O O Hf Hf O O O Hf O O O Hf Hf Hf O Hf O O O Hf Hf O O Hf O O O O O Hf Y O O O Al O Y Y O Al O O O Y O O Al O O Al", "tags": "01001011010111000000111110000110010111011001010100001110001000111111111121122112221212221211211211112221111212112222212221212222212112111211211111111111111111111111", "positions_angstrom": [[6.141, 8.973, 7.564], [2.563, 4.606, 13.031], [9.391, 1.949, 9.324], [10.166, 5.298, 6.518], [0.83, 7.676, 10.091], [6.963, 2.756, 8.676], [8.364, 3.212, 9.442], [3.452, 8.854, 14.944], [1.742, 6.793, 5.746], [4.835, 8.927, 10.662], [8.683, 5.002, 7.124], [8.624, 0.317, 11.361], [9.51, 4.026, 14.024], [4.954, 2.166, 12.62], [5.403, 3.307, 6.718], [3.148, 7.397, 7.922], [1.824, 9.548, 8.247], [3.17, 6.574, 6.518], [3.683, 3.306, 8.696], [4.172, 9.455, 9.313], [6.167, 9.618, 11.235], [9.777, 10.476, 15.942], [8.913, 6.498, 10.987], [3.337, 2.753, 10.203], [5.233, 7.426, 10.357], [0.199, 6.823, 6.268], [8.494, 9.266, 6.84], [4.538, 7.1, 5.789], [6.724, 8.22, 5.268], [2.965, 1.143, 10.252], [1.948, 3.314, 10.854], [7.877, 6.436, 6.902], [0.592, 8.653, 8.834], [0.203, 3.489, 13.021], [10.077, 9.801, 9.317], [9.029, 0.415, 9.784], [-0.024, 6.876, 11.248], [3.599, 5.735, 12.448], [7.638, 0.006, 9.078], [8.1, 5.18, 11.559], [3.538, 9.355, 11.617], [3.407, 5.007, 6.769], [8.854, 4.558, 8.697], [0.651, 5.44, 11.39], [5.357, 8.448, 6.207], [3.98, 5.295, 10.902], [4.016, 9.436, 6.549], [3.638, 1.196, 12.801], [8.147, 7.855, 6.058], [7.968, 3.675, 6.438], [6.979, 1.038, 6.731], [7.304, 10.127, 7.551], [2.817, 0.38, 11.677], [5.312, 5.832, 10.179], [6.37, 1.376, 12.426], [4.506, 4.257, 7.685], [0.11, 7.644, 7.67], [5.345, 5.358, 8.598], [6.601, 5.399, 11.033], [3.329, 9.028, 7.997], [9.567, 7.525, 5.29], [6.842, 2.643, 7.066], [8.713, 2.766, 14.562], [7.647, 9.825, 13.491], [3.224, 9.855, 16.133], [7.184, 0.042, 12.095], [4.656, 2.866, 11.169], [4.715, 9.247, 14.034], [8.393, 3.672, 10.983], [1.328, 4.162, 12.081], [0.178, 7.914, 12.468], [1.386, 10.29, 12.142], [10.078, 3.841, 23.47], [3.115, 9.541, 18.074], [1.314, 8.192, 17.482], [10.076, 10.531, 21.944], [4.827, 9.413, 21.657], [8.376, 5.521, 17.721], [4.828, 6.861, 19.329], [4.826, 6.691, 21.458], [4.827, 4.161, 21.648], [6.574, 3.842, 23.467], [2.908, 5.533, 19.732], [8.326, 9.416, 21.651], [4.895, 1.572, 19.424], [6.576, 5.28, 21.938], [10.079, 6.647, 23.409], [10.074, 1.398, 23.421], [8.503, 2.967, 17.69], [1.326, 9.411, 21.652], [10.059, 8.104, 19.384], [4.88, 8.188, 17.781], [1.326, 7.939, 23.041], [8.265, 0.293, 17.977], [2.906, 4.319, 17.926], [8.327, 4.166, 21.655], [8.229, 8.168, 17.541], [1.336, 10.718, 17.942], [6.0, 2.754, 16.696], [6.521, 9.477, 18.064], [4.834, 1.44, 21.46], [8.326, 6.693, 21.455], [3.073, 9.087, 23.472], [1.227, 5.611, 17.636], [3.032, 8.04, 19.506], [3.058, 0.324, 19.839], [6.652, 4.29, 17.939], [1.326, 2.692, 23.046], [8.315, 6.965, 19.31], [4.826, 7.94, 23.044], [10.093, 5.545, 19.751], [5.142, 3.046, 13.907], [10.079, 5.278, 21.938], [3.077, 6.644, 23.413], [1.331, 6.688, 21.455], [10.075, 9.088, 23.468], [3.076, 10.525, 21.943], [10.086, 9.618, 17.84], [6.576, 6.648, 23.412], [6.577, 9.089, 23.47], [8.328, 1.446, 21.46], [1.345, 1.634, 19.329], [1.328, 4.159, 21.651], [9.991, 7.793, 15.22], [3.078, 3.838, 23.468], [3.077, 5.277, 21.938], [8.326, 7.943, 23.04], [4.828, 2.694, 23.042], [3.079, 1.396, 23.413], [8.347, 1.674, 19.417], [1.322, 1.439, 21.463], [6.61, 8.042, 19.589], [4.824, 5.216, 18.124], [6.577, 10.531, 21.945], [10.088, 4.182, 18.209], [10.072, 0.318, 19.728], [6.713, 5.522, 19.748], [8.327, 2.693, 23.047], [6.614, 0.274, 19.844], [10.065, 2.846, 19.706], [6.581, 1.399, 23.42], [6.52, 2.82, 19.365], [3.297, 2.754, 19.123], [1.3, 6.976, 19.283], [1.302, 6.737, 15.656], [4.877, 5.854, 13.375], [6.605, 7.556, 14.869], [6.64, 10.124, 16.062], [6.35, 9.25, 14.618], [1.2, 3.06, 17.813], [7.913, 1.456, 16.037], [8.313, 6.576, 15.744], [1.96, 8.754, 14.215], [1.922, 8.532, 12.422], [2.752, 7.058, 12.308], [6.118, 5.179, 15.809], [10.058, 5.026, 15.216], [10.147, 9.584, 14.082], [8.479, 5.059, 13.15], [3.636, 7.252, 15.409], [5.078, 3.678, 15.499], [4.843, 0.238, 18.008], [3.488, 4.142, 16.076], [5.214, 6.475, 14.947]]}, "run_times": ["melt and quench of 2 cells with the learned potential PET-MAD, 64 runs (164 atoms): 1,967 to 5,320 s each on 4 vCPUs (AMD EPYC, Intel Xeon).", "r²SCAN relaxation, 128 runs (164 atoms): 101 to 835 s each on 16 vCPUs (AMD EPYC, Intel Xeon).", "HSE06 single point, 4 runs (164 atoms): 487 to 615 s each on 16 vCPUs (AMD EPYC)."]}